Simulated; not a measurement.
{"formula": "BaRuO3", "space_group": "R-3m", "property": "the optical frequencies, with the atoms that move in each", "method": {"name": "lattice dynamics at Γ, starting from the crystal as relaxed in PBEsol", "program": "our DFT code", "run_in": "PBEsol", "as_run": ["Our DFT code calculated the vibrations at Γ by perturbation theory in PBEsol, for the relaxed crystal."], "in_general": "The harmonic frequencies at the zone centre of the primitive cell are calculated in the ground state's own method and magnetic order, for a metal or an insulator. They leave out the longitudinal shift, anharmonicity and the rest of the zone, so they can't show that a crystal is stable. Against 15 or more crystals' measurements, r²SCAN's and HSE06's highest frequency was typically 2 or 3% off, more if soft. Our DFT code gives the force constants, or VASP the forces on displaced atoms, from which our own scripts take them. The scripts impose the crystal's symmetry and the acoustic sum rule, and find the modes."}, "notes": ["Our DFT code calculated the vibrations at Γ by perturbation theory in PBEsol, for the relaxed crystal."], "structure": {"cell": {"a": 5.689, "c": 21.512}, "sites": [["Ba", "3a", 0, 0, 0], ["Ba", "6c", 0, 0, 0.2187], ["Ru", "3b", 0, 0, 0.5], ["Ru", "6c", 0, 0, 0.3829], ["O", "9e", 0.5, 0, 0], ["O", "18h", 0.1567, 0.8433, 0.5588]], "relaxed_in": "PBEsol", "starting_structure": "a calculated one from the Materials Project"}, "values": {"lowest_optical_vibration_at_Γ_in_cm⁻¹": 53, "highest_vibration_at_Γ_without_the_longitudinal_shift_in_cm⁻¹": 672}, "notes_on_the_results": {"notes": ["Optical vibrations at Γ in cm⁻¹, each with the element that has the largest share of its kinetic energy: 53 (×2, 57% O), 60 (60% Ba), 76 (91% Ba), 78 (99% Ba), 96 (×2, 96% Ba), 110 (×2, 71% Ba), 119 (×2, 58% Ba), 180 (100% O), 184 (100% O), 189 (×2, 57% Ru), 228 (×2, 53% Ru), 230 (75% Ru), 292 (80% Ru), 296 (×2, 77% O), 297 (×2, 95% O), 303 (88% O), 315 (100% O), 346 (×2, 87% O), 419 (×2, 92% O), 438 (×2, 93% O), 445 (77% O), 482 (82% O), 531 (×2, 90% O), 541 (×2, 78% O), 592 (81% O), 639 (98% O), 670 (95% O), 672 (×2, 95% O).", "Each element's frequency in cm⁻¹, if one of its atoms moved in every primitive cell, all in step, with the other atoms held, as a root mean square over sites and directions: Ba 89, Ru 294 and O 423. The root mean square of all the frequencies at Γ, with the three acoustic ones as zero, is 355 cm⁻¹."]}, "run_times": {"this_calculation": ["Our DFT code, PBEsol DFPT Γ-point phonons with their ground state (15 atoms, 500 k-points): 11 min on 16 vCPUs (Intel Xeon)."]}}